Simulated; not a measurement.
{"formula": "RbKMg2P2", "space_group": "P4mm", "property": "spin–orbit splittings at the band edges", "method": {"name": "r²SCAN with spin–orbit coupling", "program": "dft", "known_error": "In our tests on 11 semiconductors with no atom heavier than tellurium, r²SCAN's split-off energies were typically 5% under the measured ones (in Carrier and Wei, arXiv:cond-mat/0403409), while its gaps are usually too narrow, and its spin splittings have had only one test against measurement (Sakano et al., arXiv:1205.3005)."}, "notes": ["The bands, and so the gap, were made self-consistent with spin–orbit coupling, with no atom moved.", "The remaining notes are on the crystal's structure and ground state.", "The gap in r²SCAN+rVV10 is typically 20 to 30% too narrow, by our tests."], "structure": {"cell": {"a": 4.455, "c": 7.712}, "sites": [["Rb", "1a", 0, 0, 0], ["K", "1b", 0.5, 0.5, 0.2793], ["Mg", "2c", 0.5, 0, 0.6329], ["P", "1a", 0, 0, 0.4517], ["P", "1b", 0.5, 0.5, 0.8128]], "relaxed_in": "r²SCAN+rVV10", "starting_structure": "a calculated one from the Open Quantum Materials Database"}, "values": {"r²SCAN_gap_without_the_coupling_eV": 2.22, "r²SCAN_gap_with_the_coupling_eV": 2.2, "valence_top_at": "Z", "conduction_bottom_at": "Γ", "valence_spin_splitting_meV": 0, "valence_spin_splitting_coefficient_α_eV_Å": "under 0.05", "conduction_spin_splitting_meV": 0, "conduction_spin_splitting_coefficient_α_eV_Å": "under 0.05"}, "ground_state": {"method": "r²SCAN+rVV10", "program": "dft", "energy_above_hull_meV_per_atom": 4, "magnetic_order": "none"}, "notes_on_the_results": {"notes": ["Without the coupling, neither edge is a threefold level that lies clear of the other bands, so no split-off energy is given.", "Spins at the valence edge: the band's two branches lie within 1 meV of each other. Near Z they have no splitting that is linear in k, or one with a coefficient under 0.05 eV Å.", "Spins at the conduction edge: the band's two branches lie within 1 meV of each other. Near Γ they have no splitting that is linear in k, or one with a coefficient under 0.05 eV Å. The fit gives about 0.015, which is too small to be resolved here."]}, "run_times": {"this_property": ["r²SCAN single point, 2 runs (6 atoms): 7 s (75 k-points) and 16 s (294 k-points) on 4 vCPUs (Intel Xeon).", "r²SCAN single point with band energies, 4 runs (6 atoms, 75 k-points): from 7 s (bands at 12 k-points) to 21 s (bands at 64 k-points) on 4 vCPUs (Intel Xeon), summing to 45 s.", "r²SCAN+SOC single point with band energies (6 atoms, 75 k-points, with a search for the band edges over many further k-points): 7 s on 16 vCPUs (AMD EPYC).", "Together these used 6.4 vCPU-minutes."]}}